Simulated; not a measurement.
{"formula": "P3N5", "space_group": "Imm2", "property": "relaxed structure and formation energy", "method": {"name": "r²SCAN", "program": "dft", "known_error": "On compounds other than oxides and halides in our tests, it missed measured formation enthalpies by 0.06 eV per atom and volumes by 1.6% on average. Its competing phases and elements may have used any of our builds. Put on one zero, their energies agreed within 0.13 meV per atom in nine of ten, but about one magnetic run in fifty ended in another state."}, "notes": ["A learned potential took the relaxation's first steps, and DFT finished it. No distortion of lower symmetry was looked for, except any that an order of spins or orbitals brings, so the crystal may be unstable against one.", "The hull is built from a list of measured and predicted phases of these elements, in the same method. Most of those were relaxed by a learned potential and then loosely by DFT, which in a few left the potential's cell as it was.", "A label such as P1 counts that element's sites, in the structure's order.", "The measured crystal that matches it was made under high pressure, and may be only metastable at normal pressure.", "The formation energy is relative to black P (measured enthalpies usually start from red P or else from white P, which lies higher) and N₂ molecules.", "A real form can lie above another if it is made at high pressure or temperature. DFT can also misrank two forms, as r²SCAN puts rutile above anatase, and hcp Co above bcc.", "The gap in r²SCAN is typically 20 to 30% too narrow, by our tests."], "caution": "Some of these results are doubtful; see the notes after them.", "structure": {"cell": {"a": 2.616, "b": 12.933, "c": 4.433}, "sites": [["P", "2a", 0, 0, 0], ["P", "4d", 0, 0.3176, 0.1532], ["N", "2b", 0, 0.5, 0.6971], ["N", "4d", 0, 0.1039, 0.7769], ["N", "4d", 0, 0.2249, 0.427]], "relaxed_in": "r²SCAN", "before_relaxation": {"source": "a measured one from the Crystallography Open Database", "space_group": "Imm2", "cell": {"a": 2.613, "b": 12.872, "c": 4.4}, "sites": [["P", "2a", 0, 0, 0], ["P", "4d", 0, 0.3191, 0.147], ["N", "2b", 0, 0.5, 0.704], ["N", "4d", 0, 0.1047, 0.7658], ["N", "4d", 0, 0.2265, 0.408]]}}, "values": {"formation_energy_eV_per_atom": -0.333, "energy_above_hull_meV_per_atom": 88, "cohesive_energy_eV_per_atom": 4.6, "band_gap_eV": 3.22, "gap_is_direct": false, "least_direct_gap_eV": 3.91, "density_g_per_cm3": 3.61, "volume_Å3_per_atom": 9.37, "magnetic_order": "none", "dimensions_of_bonding": 3, "is_polar": true, "nearest_neighbours_Å": {"P–N": 1.57}, "neighbours": {"P1": "4 N (2 at 1.57 and 2 at 1.67 Å)", "P2": "5 N (1 at 1.71 and 4 at 1.74 Å)", "N1": "2 P at 1.57 Å (113° apart)", "N2": "3 P (1 at 1.67 and 2 at 1.74 Å)", "N3": "3 P (1 at 1.71 and 2 at 1.74 Å)"}, "lowest_mixture_of_other_formulas": [{"formula": "P4N7", "space_group": "P2_1/c", "share_of_atoms": 0.982, "formation_energy_eV_per_atom": -0.268, "structure_is_from": "the Materials Project"}, {"formula": "P", "share_of_atoms": 0.018}], "energy_above_that_mixture_meV_per_atom": -70}, "measured": ["Measured at an unlisted temperature: a = 2.613 Å, b = 12.872 Å and c = 4.400 Å (Landskron et al., Zeitschrift für anorganische und allgemeine Chemie 628, 1465, 2002; COD 1531676). That crystal was made under high pressure. The relaxed volume is 1.3% larger. In the measured cell, the relaxed fractional coordinates put every atom within 0.07 Å of its measured place.", "The measured bulk modulus is 116 GPa, at room temperature, by x-ray diffraction under pressure, on a polycrystal (Ceppatelli et al., Inorganic Chemistry, 2022).", "Measured: density 3.65 g/cm³ (γ).", "Measured on P3N5 (phase not stated): formation enthalpy -71.4 kcal/mol (298 K).", "Measured on P3N5 (phase not stated): formation enthalpy -298 kJ/mol.", "Measured on P3N5 (amorphous): optical gap 5.1 eV (film, approximate value).", "Measured: volume 9.25 Å³/atom (diffraction)."], "notes_on_the_results": {"notes": ["Through its 4 N, P1 shares corners with 6 P (P–N–P 113 to 131°). Through its 5 N, P2 shares edges with 2 P, and corners with 6 P (P–N–P 129 to 131°).", "The crystal lies 88 meV per atom above another structure of this formula, one from the Materials Project in space group C2/c. That structure has a formation energy of −0.421 eV per atom and 12.3 Å³ per atom, and is listed with 16 atoms in its primitive cell. On its own mesh of k-points, that structure's gap is 4.2 eV in r²SCAN. The Materials Project or the COD lists a sample in that space group.", "The relaxed crystal is itself among the listed phases, one from the Materials Project, and the Materials Project or the COD lists a sample in its space group.", "No moments survive from a start with parallel spins.", "The band gap is indirect, from a point near k = (0.16, 1, 0) to a point near k = (0.45, 1, 0.38). The least direct gap lies at the zone-boundary point k = (0, 1, 0). Here k is in the reciprocal axes of the conventional cell."]}, "run_times": {"relaxation_and_ground_state": ["r²SCAN single point, 2 runs (8 atoms): 6 s (135 k-points, spin-polarised) and 8 s (480 k-points) on 4 vCPUs (AMD EPYC).", "r²SCAN relaxation (8 atoms, 135 k-points, 6 steps): 9 s on 4 vCPUs (AMD EPYC).", "r²SCAN single point with band energies, 4 runs (8 atoms, 135 k-points): from 4 s (bands at 24 k-points) to 8 s (bands at 143 k-points) on 4 vCPUs (AMD EPYC), summing to 23 s.", "Together these used 3.1 vCPU-minutes."]}}